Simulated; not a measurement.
{"formula": "Cs2SnI6", "space_group": "Fm-3m", "property": "the gap in a hybrid made for molecules, with unscreened exchange at long range", "method": {"name": "a long-range corrected hybrid, starting from the crystal as relaxed in r²SCAN+rVV10", "program": "dft", "settings": {"hybrid": "CAM-B3LYP"}, "run_in": "CAM-B3LYP", "as_run": ["The DFT code calculated the crystal as relaxed in r²SCAN+rVV10, with no atom moved, in CAM-B3LYP, which has 19% exact exchange at short range and 65% at long range, with parameters fitted to molecules."], "in_general": "CAM-B3LYP (Yanai et al., 2004) and LC-ωPBE (Vydrov and Scuseria, 2006) lack a crystal's screening. Spin–orbit coupling and zero-point motion are left out. Allowing for those, in our tests CAM-B3LYP's gaps were 1 to 3 eV too wide in semiconductors and main-group oxides, and LC-ωPBE's 4 to 5, reaching 5 and 7 with partly filled d shells. CAM-B3LYP was within about 1 eV in alkali halides and alkaline-earth fluorides. The DFT code gives the levels and the moments. Our own scripts find the band edges, taking levels between the k-mesh's points from a like hybrid of shorter range.", "caveats": ["Spin–orbit coupling, which is left out, may narrow this gap. In our tests on 207 iodides, pooled over methods from PBE and r²SCAN to hybrids and G₀W₀, it took 0.2 eV off the gap in the median, and up to 0.5."]}, "notes": ["The DFT code calculated the crystal as relaxed in r²SCAN+rVV10, with no atom moved, in CAM-B3LYP, which has 19% exact exchange at short range and 65% at long range, with parameters fitted to molecules."], "values": {"band_gap_by_CAM-B3LYP_in_eV": 3.2}, "structure": {"cell": {"a": 11.613}, "sites": [["Cs", "8c", 0.25, 0.25, 0.25], ["Sn", "4a", 0, 0, 0], ["I", "24e", 0.2474, 0, 0]], "relaxed_in": "r²SCAN+rVV10", "starting_structure": "a measured one from the Crystallography Open Database"}, "notes_on_the_results": {"notes": ["Band gap (CAM-B3LYP): 3.20 eV, direct, at Γ. Spin–orbit coupling, which is left out, may narrow this gap. In our tests on 207 iodides, pooled over methods from PBE and r²SCAN to hybrids and G₀W₀, it took 0.2 eV off the gap in the median, and up to 0.5. r²SCAN+rVV10's own gap is 0.26 eV, and direct."]}, "run_times": {"this_calculation": ["CAM-B3LYP single point (9 atoms, 4×4×4 k-mesh): 73 s on 16 vCPUs (Intel Xeon)."]}}